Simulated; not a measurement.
{"formula": "UTeS", "space_group": "Pnma", "property": "surface energy and work function", "of": {"face": "(1 0 0)", "termination": "U, with S at 0.48 Å beneath it as cut"}, "method": {"name": "r²SCAN on a slab", "program": "dft", "known_error": "In our r²SCAN tests on four faces of Fe and Ni, work functions were 0.25 to 1.0 eV too low, and Fe's mean surface energy matched measurement; other magnets' are untested."}, "notes": ["The slab was started in the crystal's magnetic order, and no other was tried at the face.", "Its f electrons can settle in other orbitals than the crystal's, which isn't checked directly. In our tests that moved a metal's surface energy by about 0.1 J/m², and made an oxide's far too high.", "The surface stress is rough: in our test on one face of a metal, it went from 0.8 to 1.9 N/m with the mesh and the thickness.", "The moments are sizes, for each element's outermost atoms, however deep those lie. Each is within a sphere whose radius is about 0.4 of its atom's shortest bond, so a change in that bond at the face changes the value by that alone.", "The cut breaks 15.5 U–Te (3.27 to 3.30 Å) and 5.2 U–S (3.00 Å) bonds per nm², for the two new faces together.", "The slab is bare and stoichiometric. A learned potential (PET-OMat) chose its cut and starting positions, from which r²SCAN relaxed it. A reconstruction may have been missed, and no other thickness was tried.", "The values leave out spin–orbit coupling.", "The remaining notes are on the crystal's structure and ground state.", "A partly filled 5f shell has several states in r²SCAN, and a calculation can end in one that is up to 0.1 eV per atom above the lowest, with another gap and another ranking of the magnetic orders. In our tests, r²SCAN's volumes for metals with moments on uranium ran from 4% too small to 7% too large.", "DFT can miss strong correlation in the 5f bands of uranium, so the real states at the Fermi level may be quite different.", "r²SCAN can give a metal moments that are too large, or that the real one lacks, and can choose the wrong order."], "caution": "Some of these results are doubtful; see the notes after them.", "values": {"surface_energy_J_per_m2": 0.72, "work_function_eV": 3.91, "tensile_surface_stress_averaged_over_directions_N_per_m": -0.2, "outer_atoms_move_out_from_slab_middle_A": {"U": -0.43}, "moment_within_spheres_of_topmost_atoms_μB": {"U": 1.96}, "their_moment_within_spheres_in_the_crystal_μB": {"U": 1.99}}, "structure": {"cell": {"a": 7.762, "b": 4.313, "c": 8.959}, "sites": [["U", "4c", 0.209, 0.25, 0.1217], ["Te", "4c", 0.4727, 0.25, 0.8377], ["S", "4c", 0.3533, 0.25, 0.4323]], "relaxed_in": "r²SCAN", "starting_structure": "a calculated one from the Materials Project", "slab": {"atoms": 24, "thickness_A": 15.5, "surface_cell": {"a": 4.31, "b": 8.96, "gamma": 90.0}}}, "ground_state": {"method": "r²SCAN", "program": "dft", "energy_above_hull_meV_per_atom": 0, "magnetic_order": "antiferromagnetic"}, "notes_on_the_results": {"notes": ["Those differ slightly, which adds to the error of any difference between the runs, and can by itself fail a check.", "The final run leaves forces of up to 0.32 eV/Å, so the slab isn't fully relaxed.", "Another cut of this face gives 0.66 J/m².", "The remaining notes are on the crystal's structure and ground state.", "The ground state's moments on uranium are the spins alone, without the orbital moments that spin–orbit coupling brings. The real moments on uranium, and their order, may be quite different, and in many such metals they vanish.", "The ground state's bands, in r²SCAN, touch or overlap only slightly, and that functional can close a real gap.", "Spin–orbit coupling takes the ground state's density of states at the Fermi level from 0.14 to 0.29 per eV per atom."]}, "run_times": {"this_property": ["The learned potential PET-OMat, first guess at the structure, which DFT may not use (12 atoms): 8 s on 4 vCPUs (Intel Xeon).", "The learned potential PET-OMat, screening and relaxations of candidate slabs, 3 runs (at most 96 atoms): from 32 s (1 face) to 2.5 min (14 faces) on 16 vCPUs, summing to 3.8 min.", "r²SCAN relaxation in a fixed cell, 3 runs (24 atoms, spin-polarised, cell with vacuum): from 3.9 min (45 k-points, 5 steps) to 4.8 min (36 k-points, 6 steps) on 16 vCPUs (AMD EPYC), summing to 13 min.", "r²SCAN single point, 7 runs (spin-polarised): from 77 s (12 atoms, 728 k-points) to 3.0 min (24 atoms, 65 k-points, cell with vacuum) on 16 vCPUs, summing to 16 min.", "r²SCAN relaxation in a fixed cell (24 atoms, 45 k-points, spin-polarised, cell with vacuum, 7 steps): 28 min on 16 vCPUs (AMD EPYC).", "Together these used 16 vCPU-hours.", "These runs were for 4 cuts of its faces together."]}}